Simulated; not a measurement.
{"material": "amorphous SiO₂/largely crystalline HfO₂ with an oxide layer of 50% La and 50% Ra", "family": "dipole layers between amorphous silica and largely crystalline hafnia", "design": {"dopant": "La", "codopant": "Ra", "share": 50}, "added_cations_1e14_per_cm2": {"La": 3.63, "Ra": 3.63}, "method": "Learned potentials made this structure. NEP89 quenched the two films, and PET-MAD relaxed them, and then, with every mass set to 25 u, melted the middle of the stack at 5000 K, held it at 3200 K for 4.5 ps, cooled it to 1400 K in 9 ps and then to 100 K, and relaxed it. r²SCAN at 500 eV (PAW, Γ point, dipole correction) then relaxed it for up to 12 steps, towards 0.12 eV/Å. Atoms tagged 0 stayed where the potentials put them, and those tagged 2 moved as one body. The undoped stacks' and crystalline oxides' values were calculated beforehand in the DFT code, with the same PAW files. A threshold shift is the vacuum step of a blank, which is the same stack with a layer of HfO₂, less this stack's.", "check_against_measurements": "This method missed its check: for six elements, differences between mean shifts were 0.32 V off, where 0.25 was allowed and predicting no change gives 0.44. That supports a large change's direction, and not its size. The other quantities are unchecked. No measured shift was compared for Ra.", "limits": "There is no silicon channel, gate metal or fixed charge, and the layer was put at the interface by hand. The potentials have no explicit long-range electrostatics. PET-MAD's energies favour large dipoles more than r²SCAN's do, so it probably exaggerates differences between layers. The slab's free faces can set its gap. The melt's height is fixed by an assumed volume for each oxide, which the added thickness mostly repeats.", "note": "This is one small glass. Its step scatters from glass to glass by 0.6 to 1.2 V, depending on the layer, so only the mean of many is a prediction. A state's shares are as the DFT code divides it among the atoms, and another division would give other shares.", "zero_of_the_shifts": "The blank only adds HfO₂ to HfO₂, which should shift nothing, yet its vacuum step lies 0.26 ± 0.05 V from that of the stack with no layer, for an unknown cause. So the zero of these shifts is unsure by about that much, and those from the blank were mostly more negative than the measured ones.", "threshold_shift_of_all_cells_V": {"mean": -1.103, "standard_error": 0.084, "cells": 127, "mean_from_the_stack_with_no_layer": -0.842}, "r2SCAN": {"vacuum_step_hafnia_less_silica_eV": -0.126, "slab_gap_eV": 3.9, "highest_filled_state_shares": {"O": 0.95, "Si": 0.0, "Hf": 0.05, "La": 0.0, "Ra": 0.0}, "lowest_empty_state_shares": {"O": 0.5, "Si": 0.04, "Hf": 0.05, "La": 0.34, "Ra": 0.08}, "threshold_shift_V": -1.15, "largest_force_left_eV_per_angstrom": 0.101, "dopants": {"La": {"effective_coordination_number": 4.55, "oxygen_bond_angstrom": 2.384, "share_of_its_oxygens_on_Si": 0.53, "share_of_its_oxygens_on_Hf": 0.59}, "Ra": {"effective_coordination_number": 6.6, "oxygen_bond_angstrom": 2.784, "share_of_its_oxygens_on_Si": 0.08, "share_of_its_oxygens_on_Hf": 0.96}}, "Si_O_Si_bridges": 44, "oxygens_on_one_Si": 8, "O_O_bonds": 0}, "structure_from_the_learned_potentials": {"cell_angstrom": [10.5, 10.5, 30.0], "elements": "O O O O O O Si O Si Si Si O O O O O Si Si Si O O O O O O Si Si Si O O O Si O O O O Si O O O O Si O O O O Si Si O O Si Si O O Si O O O O O Si Si Si Si O O O Si O O O Si O O Hf O O Hf Hf Hf O O O Hf O O O O Hf O O O Hf O O Hf O O O O Hf O Hf O O Hf O O O O O O Hf Hf Hf O Hf Hf O O O Hf Hf O Hf O O O Hf O Hf O O O O O O O O Hf Hf O O Hf O La Ra O O O O O O La O La Ra La Ra O Ra O", "tags": "010001100100101110101101100111011110100001101111011100001100000110101010222211121121122122122121222111221222211122111111122211121211212121222211111111111111111111", "positions_angstrom": [[2.609, 7.785, 8.355], [6.86, 6.36, 13.968], [5.663, 5.964, 8.572], [4.306, 8.141, 6.407], [8.296, 1.01, 6.243], [8.466, 8.603, 11.807], [8.867, 1.475, 11.872], [8.242, 5.737, 7.567], [5.286, 4.387, 8.506], [10.306, 4.121, 12.13], [10.488, 8.053, 6.521], [6.395, 3.799, 7.496], [3.088, 2.546, 11.63], [2.153, 3.563, 5.787], [5.623, 3.741, 10.044], [1.238, 9.805, 9.53], [2.677, 4.15, 11.514], [8.825, 5.439, 6.08], [1.273, 8.179, 9.214], [3.838, 4.085, 7.844], [4.733, 1.047, 10.131], [1.374, 4.003, 12.54], [0.274, 1.742, 6.076], [7.595, 2.128, 11.105], [5.941, 7.833, 11.845], [6.728, 1.001, 6.574], [0.624, 3.317, 6.321], [6.062, 7.689, 13.498], [7.62, 7.137, 9.855], [9.825, 0.668, 10.879], [6.477, 1.127, 8.201], [5.781, 0.179, 9.3], [3.6, 5.267, 12.155], [6.795, 9.77, 10.209], [6.779, 4.236, 12.486], [6.797, 8.0, 7.591], [0.882, 3.527, 9.443], [1.538, 8.068, 6.003], [9.853, 0.628, 8.271], [2.889, 5.972, 6.331], [6.051, 10.086, 6.15], [8.514, 9.252, 13.287], [1.183, 1.945, 9.64], [4.785, 4.361, 5.427], [3.567, 10.474, 12.334], [2.159, 4.37, 9.992], [4.118, 1.26, 11.603], [0.293, 0.6, 9.567], [9.567, 6.902, 5.783], [10.177, 3.991, 10.493], [7.188, 8.329, 10.852], [6.77, 4.713, 14.056], [9.976, 4.324, 5.751], [4.895, 9.647, 8.471], [7.15, 6.618, 8.384], [6.222, 2.207, 5.59], [9.59, 8.501, 14.205], [1.39, 7.493, 10.648], [7.487, 4.775, 5.318], [0.604, 3.731, 7.875], [3.409, 4.463, 6.31], [5.507, 8.925, 7.153], [6.265, 3.812, 5.876], [6.299, 3.112, 11.42], [4.616, 7.75, 14.162], [0.049, 7.833, 8.172], [9.588, 2.717, 12.697], [2.859, 7.511, 6.771], [8.117, 4.262, 14.85], [9.984, 9.557, 6.172], [8.626, 0.408, 13.136], [9.77, 0.587, 6.664], [8.927, 3.605, 22.668], [1.934, 8.856, 22.675], [7.178, 10.269, 23.154], [3.678, 1.21, 24.682], [1.364, 2.307, 15.444], [5.216, 3.306, 16.969], [0.475, 6.558, 17.749], [5.429, 2.357, 24.256], [1.128, 5.6, 15.772], [3.424, 4.91, 21.035], [3.683, 8.901, 24.634], [1.506, 3.228, 17.307], [10.274, 7.682, 19.242], [1.931, 6.134, 22.866], [7.18, 6.46, 24.678], [4.386, 1.723, 15.828], [7.179, 5.019, 23.152], [1.93, 3.606, 22.671], [8.816, 10.108, 18.891], [5.432, 3.603, 22.669], [3.679, 10.269, 23.157], [7.147, 4.74, 20.989], [8.929, 8.854, 22.672], [8.293, 4.763, 16.923], [0.181, 6.46, 24.68], [5.428, 0.882, 22.868], [7.18, 1.211, 24.678], [0.119, 5.088, 21.041], [0.009, 6.61, 14.401], [2.577, 2.752, 19.043], [8.928, 2.357, 24.253], [3.681, 3.652, 24.628], [5.394, 1.689, 18.168], [1.932, 7.605, 24.258], [1.93, 0.884, 22.867], [0.179, 1.212, 24.68], [3.681, 6.458, 24.678], [8.421, 2.149, 19.49], [8.592, 5.103, 18.897], [3.981, 9.968, 20.802], [0.18, 10.27, 23.156], [3.68, 5.019, 23.152], [8.959, 8.791, 20.46], [10.01, 3.618, 16.972], [6.382, 5.838, 19.364], [1.783, 3.988, 20.438], [5.455, 4.268, 14.917], [0.813, 1.255, 17.885], [4.927, 7.259, 19.597], [5.43, 7.606, 24.254], [1.93, 2.356, 24.256], [0.179, 8.902, 24.631], [5.696, 9.0, 20.354], [0.099, 10.104, 20.922], [8.161, 0.545, 16.43], [8.93, 0.881, 22.866], [8.981, 3.929, 20.502], [5.428, 8.854, 22.669], [7.313, 1.043, 18.136], [7.424, 7.586, 20.043], [5.43, 6.131, 22.863], [6.696, 5.984, 17.301], [7.177, 8.902, 24.628], [0.19, 2.622, 20.55], [7.18, 3.653, 24.63], [7.281, 10.062, 21.067], [0.177, 3.653, 24.627], [0.179, 5.021, 23.153], [8.93, 7.606, 24.257], [8.93, 6.133, 22.866], [1.309, 4.971, 18.624], [10.237, 0.999, 19.508], [7.027, 8.95, 13.953], [9.481, 2.046, 15.336], [2.398, 7.614, 20.452], [9.825, 5.434, 12.92], [5.356, 2.114, 12.342], [9.421, 6.552, 16.348], [7.267, 3.006, 17.039], [2.108, 7.596, 17.371], [6.088, 9.826, 18.536], [3.306, 2.805, 14.304], [5.24, 4.312, 18.722], [3.261, 6.37, 15.719], [4.837, 2.39, 20.536], [3.077, 7.859, 12.092], [3.438, 10.461, 17.465], [3.269, 4.077, 16.484], [7.565, 8.441, 16.709], [1.784, 7.285, 13.899]]}, "structure_after_r2SCAN": {"cell_angstrom": [10.5, 10.5, 30.0], "elements": "O O O O O O Si O Si Si Si O O O O O Si Si Si O O O O O O Si Si Si O O O Si O O O O Si O O O O Si O O O O Si Si O O Si Si O O Si O O O O O Si Si Si Si O O O Si O O O Si O O Hf O O Hf Hf Hf O O O Hf O O O O Hf O O O Hf O O Hf O O O O Hf O Hf O O Hf O O O O O O Hf Hf Hf O Hf Hf O O O Hf Hf O Hf O O O Hf O Hf O O O O O O O O Hf Hf O O Hf O La Ra O O O O O O La O La Ra La Ra O Ra O", "tags": "010001100100101110101101100111011110100001101111011100001100000110101010222211121121122122122121222111221222211122111111122211121211212121222211111111111111111111", "positions_angstrom": [[2.609, 7.785, 8.355], [6.826, 6.492, 13.836], [5.663, 5.964, 8.572], [4.306, 8.141, 6.407], [8.296, 1.01, 6.243], [8.457, 8.67, 11.782], [8.883, 1.566, 11.827], [8.242, 5.737, 7.567], [5.286, 4.387, 8.506], [10.304, 4.224, 12.063], [10.488, 8.053, 6.521], [6.395, 3.799, 7.496], [3.163, 2.728, 11.534], [2.153, 3.563, 5.787], [5.603, 3.733, 10.001], [1.249, 9.826, 9.499], [2.694, 4.317, 11.421], [8.825, 5.439, 6.08], [1.267, 8.192, 9.209], [3.838, 4.085, 7.844], [4.702, 1.058, 10.1], [1.383, 4.13, 12.429], [0.274, 1.742, 6.076], [7.621, 2.205, 11.034], [5.906, 7.939, 11.764], [6.728, 1.001, 6.574], [0.624, 3.317, 6.321], [6.016, 7.819, 13.418], [7.626, 7.163, 9.839], [9.846, 0.723, 10.863], [6.477, 1.127, 8.201], [5.768, 0.196, 9.299], [3.584, 5.468, 12.022], [6.826, 9.814, 10.159], [6.744, 4.342, 12.365], [6.797, 8.0, 7.591], [0.891, 3.556, 9.436], [1.538, 8.068, 6.003], [9.853, 0.628, 8.271], [2.889, 5.972, 6.331], [6.051, 10.086, 6.15], [8.456, 9.379, 13.242], [1.21, 1.972, 9.624], [4.785, 4.361, 5.427], [3.466, 10.637, 12.295], [2.15, 4.456, 9.901], [4.104, 1.378, 11.564], [0.312, 0.631, 9.561], [9.567, 6.902, 5.783], [10.165, 4.04, 10.429], [7.195, 8.376, 10.819], [6.71, 4.852, 13.922], [9.976, 4.324, 5.751], [4.895, 9.647, 8.471], [7.15, 6.618, 8.384], [6.222, 2.207, 5.59], [9.552, 8.69, 14.172], [1.341, 7.513, 10.634], [7.487, 4.775, 5.318], [0.604, 3.731, 7.875], [3.409, 4.463, 6.31], [5.507, 8.925, 7.153], [6.265, 3.812, 5.876], [6.312, 3.151, 11.374], [4.56, 7.878, 14.053], [0.049, 7.833, 8.172], [9.606, 2.815, 12.633], [2.859, 7.511, 6.771], [8.059, 4.41, 14.702], [9.984, 9.557, 6.172], [8.575, 0.525, 13.074], [9.77, 0.587, 6.664], [8.816, 3.892, 22.476], [1.823, 9.143, 22.483], [7.066, 10.556, 22.961], [3.566, 1.497, 24.49], [1.227, 2.619, 15.276], [5.091, 3.543, 16.843], [0.286, 6.785, 17.619], [5.318, 2.644, 24.064], [1.033, 5.776, 15.665], [3.298, 5.176, 20.852], [3.572, 9.188, 24.441], [1.37, 3.546, 17.108], [10.081, 7.955, 19.049], [1.819, 6.421, 22.673], [7.069, 6.747, 24.485], [4.187, 1.952, 15.792], [7.068, 5.306, 22.96], [1.819, 3.893, 22.478], [8.671, 10.398, 18.724], [5.321, 3.89, 22.477], [3.567, 10.556, 22.964], [7.042, 5.045, 20.799], [8.818, 9.14, 22.479], [8.138, 5.019, 16.767], [0.07, 6.747, 24.487], [5.317, 1.169, 22.675], [7.068, 1.498, 24.486], [0.02, 5.377, 20.853], [-0.073, 6.768, 14.302], [2.412, 2.97, 18.838], [8.817, 2.644, 24.061], [3.569, 3.938, 24.435], [5.274, 1.968, 18.067], [1.82, 7.892, 24.065], [1.818, 1.17, 22.675], [0.068, 1.498, 24.488], [3.57, 6.745, 24.486], [8.276, 2.443, 19.335], [8.536, 5.39, 18.705], [3.848, 10.266, 20.566], [0.068, 10.557, 22.964], [3.568, 5.306, 22.959], [8.814, 9.086, 20.28], [9.881, 3.924, 16.828], [6.22, 6.127, 19.189], [1.669, 4.244, 20.25], [5.389, 4.408, 14.759], [0.538, 1.569, 17.66], [4.774, 7.514, 19.464], [5.319, 7.893, 24.061], [1.818, 2.643, 24.063], [0.067, 9.189, 24.439], [5.557, 9.266, 20.16], [-0.033, 10.388, 20.724], [7.949, 0.801, 16.272], [8.818, 1.168, 22.673], [8.864, 4.224, 20.318], [5.316, 9.141, 22.476], [7.149, 1.293, 17.998], [7.292, 7.879, 19.816], [5.319, 6.418, 22.671], [6.565, 6.263, 17.139], [7.066, 9.189, 24.436], [0.057, 2.91, 20.387], [7.068, 3.94, 24.437], [7.148, 10.347, 20.875], [0.065, 3.94, 24.434], [0.068, 5.308, 22.96], [8.819, 7.893, 24.064], [8.819, 6.42, 22.673], [1.219, 5.252, 18.471], [10.066, 1.309, 19.34], [6.958, 9.092, 13.874], [9.354, 2.254, 15.281], [2.214, 7.842, 20.269], [9.808, 5.549, 12.811], [5.395, 2.137, 12.29], [9.303, 6.746, 16.157], [7.14, 3.258, 16.898], [1.898, 7.871, 17.249], [5.933, 10.066, 18.349], [3.207, 2.977, 14.212], [5.088, 4.609, 18.552], [3.15, 6.652, 15.712], [4.708, 2.669, 20.401], [3.014, 8.051, 12.08], [3.195, 10.813, 17.626], [3.178, 4.366, 16.323], [7.58, 8.699, 16.67], [1.698, 7.5, 13.836]]}, "run_times": ["melt and quench of 2 cells with the learned potential PET-MAD, 64 runs (162 atoms): 2,928 to 5,736 s each on 4 vCPUs (AMD EPYC, Intel Xeon).", "r²SCAN relaxation, 128 runs (162 atoms): 255 to 2,929 s each on 16 vCPUs (AMD EPYC, Intel Xeon).", "HSE06 single point, 4 runs (162 atoms): 498 to 577 s each on 16 vCPUs (AMD EPYC)."]}